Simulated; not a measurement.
{"reaction": "[WO₂(OH)₂(H₂O)₂] + C₇H₆O₃ ⇌ [WO(C₇H₄O₃)(OH)₂(H₂O)] + 2 H₂O", "what": "Exchange of hydroxide, oxide or water for C₇H₆O₃, to give W(VI) with 1 × salicylate, at a net charge of 0", "ligand": {"name": "salicylate", "as_a_neutral_molecule": "C₇H₆O₃", "SMILES_without_its_movable_protons,_and_with_its_donors_numbered": "[O-:1]c1ccccc1C([O-:2])=[O:3]"}, "about": "An equilibrium in water at 25 °C and infinite dilution, of the sort that decides what wet etches, cleans and polishes dissolve and keep in solution. A complex here has one central atom, and is given in its lowest form found, with whatever number of bound waters that has. Ions and ligands are crossed to fill series, so many of these species would really precipitate, polymerise or react further, or form too slowly to be seen, and none of that is considered.", "series": ["Exchange of hydroxide, oxide or water for C₇H₆O₃, to give M(VI) with 1 × salicylate, at a net charge of 0", "Exchange of hydroxide, oxide or water for L, with a charge of 0, to give W(VI) with 1 × L, at a net charge of 0", "Exchange of hydroxide, oxide or water for C₇H₆O₃, to give W(VI) with n × salicylate, at a net charge of 0", "Exchange of hydroxide, oxide or water for C₇H₆O₃, to give W(VI) with 1 × salicylate, at a net charge of q"], "method": {"solvent": "There are two models of the water, both inside a continuum. The fuller one gives each solute 12 explicit outer waters, beyond any that are bound to its centre. The other has no outer waters. The continuum has no hydrogen bonds, and hydrates small or highly charged ions too weakly, so without outer waters a reaction that neutralises charge is often too favourable by many powers of ten.", "structures": "The learned potential OrbMol-v2, with a cheap continuum and corrections from DFT, searched the number of bound waters, the donors, the protons' places, the shape and the conformation. The lowest forms were then relaxed in B3LYP-D4 by PySCF, in C-PCM water with SMD's radii, with def2-SVP on H to F, def2-TZVP on heavier atoms (less the main groups' f functions), and diffuse functions on N, chalcogens and halogens. They were ranked by their free energy in ωB97M-V, the main method, less 8 kJ/mol for each bound water, which is our estimate of its gain from outer waters. The lowest was given outer waters, as were any close second and any likely form with one or two more bound waters, which may last only among outer ones. The lowest of those was then taken, by that method and the potential's vibrations, or by DFT's own where those were in doubt. It's used in every method. The model with no outer waters uses the form from which that cluster was begun, which needn't be its own lowest. Except under its clusters, a species is described below as it is with no outer waters.", "outer_waters": "The learned potential searched about 250 arrangements of the outer waters on that form, and B3LYP-D4 relaxed the whole of the likeliest cluster in which the solute keeps its protons and ligands. Its vibrations are from one-sided differences of DFT's forces, less the potential's estimate of their anharmonic error. A solute X has the chemical potential of X(H₂O)₁₂, less that of (H₂O)₁₂ at a twelfth of the liquid's concentration. One minimum so stands for the liquid's many arrangements. Bound waters may come off as it relaxes, which leaves more than 12 outer ones, and those further ones are subtracted at water's own chemical potential. The solute's conformation isn't searched again among the waters, so it may keep an inner hydrogen bond that they would really open. A free ligand, or an ion with only water's ligands, usually has the mean of two or three independent searches. Any CCSD(T) value with outer waters is ωB97M-V's, plus what CCSD(T) changes in the reaction without them, in which each proton is for this counted as H₃O⁺ less H₂O. There is none if a species has another form among the waters.", "free_energies": "All methods share the terms for nuclear motion: a rigid rotor with B3LYP-D4's unscaled harmonic vibrations, from differences of its forces, with Grimme's free-rotor entropy for modes under about 100 cm⁻¹. Small imaginary wavenumbers, which waters' nearly free turns often give, count as real. The terms include the spin's multiplicity and the symmetry number, which for a complex and its clusters is that of its donors on the nearest ideal polyhedron, halved if it's chiral and its ligand isn't. A linear complex has the whole molecule's, if that is larger. Other forms, conformers and orbital degeneracy aren't counted. Solutes are at 1 mol/L, and water is the pure liquid.", "stand_ins": "So it searched again, with a closed-shell element standing in for the centre, for the outer waters of [WO₂(OH)₂(H₂O)₂], and for the outer waters of [WO(C₇H₄O₃)(OH)₂(H₂O)]. DFT relaxed both results with the real element, and the second was taken if it was clearly lower or a new form.", "energies": "Final energies are single points by PySCF, in the def2-TZVPD basis with density fitting, in SMD's continuum of water at 25 °C, with SMD18's radii for Br and I and at least 2 Å for each metal. Elements past Kr have def2's scalar-relativistic core potentials, and there is no other relativity, no spin–orbit coupling and no counterpoise correction. The second continuum is C-PCM, with 1.2 times the van der Waals radii (1.32 Å for H, and at least 2.4 Å for metals) and no surface tensions. The values in a vacuum are on the same structures. There most ions with two or more negative charges don't bind their last electrons, which only the basis holds in. CCSD(T) is a composite estimate of its basis limit in a vacuum, with ωB97M-V's solvation energy added: Hartree–Fock in quadruple zeta, MP2's correlation extrapolated from triple and quadruple zeta (both by PySCF), and Psi4's DLPNO-CCSD(T) less its local MP2 in triple zeta, with its normal cut-offs, but for a tight one on pairs and looser ones on triples. The bases are jun-cc-pV(n+d)Z for H, B to F and Al to Cl, cc-pwCVnZ for the d block, and aug-cc-pwCVnZ less its highest diffuse shell for the heavier p block, with core potentials from Cu on. The d block's outer cores and the heavier p block's d shells are correlated, and other cores are frozen. On 14 small reactions of ours, the local approximation was 0.014 eV (0.6% of their mean size) from canonical CCSD(T) on average, and at most 0.04 eV (3%), and bound every complex a little too weakly. The local approximation can err more for a metal's oxo ions than for other species. On seven such reactions it was within 0.04 eV of canonical CCSD(T) for four, and off by 1.0, 2.2 and 2.3 powers of ten for the rest, the last being for HMnO₄'s pKa with no outer waters, which it puts at −2.0 against the canonical −4.3 (about 50% off).", "water": "With outer waters, a water molecule's chemical potential is the step from (H₂O)₁₂ to (H₂O)₁₃, by the means of about 16 searches of each. Without them, it's that of one molecule in the continuum, at 55.34 mol/L.", "properties": "Charges, spins and Wiberg's bond orders are of ωB97M-V's orbitals in SMD, in intrinsic atomic orbitals that are built on the free atoms' Hartree–Fock orbitals. The frontier levels are that calculation's too, where the lowest empty one is often a diffuse state, and the dipole is about the centre of mass.", "tests": "Of 464 species that were searched again with twice the starts, 13 came out over 14 kJ/mol lower with outer waters, which is 2.5 powers of ten in a constant, and 13 as much higher. The largest fall was 25 kJ/mol. Of 925 searches of outer waters on ions that had several, 1 ended over 25 kJ/mol above their middle one, or the lower of two. Such a stray is left out, but wouldn't be noticed in a complex with a ligand, which nearly always has only one. In 189 reactions with no outer waters, ωB97M-V/def2-QZVPPD was 2.9 kJ/mol from the main method on average (4.2% of their free energies' mean size). In 189 reactions with no outer waters, ωB97M-V by Psi4 was 0.9 kJ/mol from the main method on average (1.3% of their free energies' mean size).", "runs": "The runs below include those on rival forms, whose warnings needn't apply to the forms that are used."}, "free_energy's_parts_kJ_per_mol": {"ωB97M-V energy in a vacuum": -5.8, "ωB97M-V SMD solvation": 13.5, "B3LYP-D4 nuclear motion, with spin and symmetry": -12.0, "total with no outer waters": -4.3, "ωB97M-V change to the model with outer waters": -9.0, "total with 12 outer waters": -13.3}, "species": [{"species": "[WO₂(OH)₂(H₂O)₂]", "spin": "singlet", "coordination_number": 6, "shape": "distorted octahedral", "opposite_each_other": ["H₂O and O", "H₂O and O"], "bonds_to_the_centre": [{"donor": "O", "B3LYP-D4_lengths_Å": [1.736, 1.736], "ωB97M-V_bond_orders": [1.66, 1.66]}, {"donor": "OH", "B3LYP-D4_lengths_Å": [1.942, 1.942], "ωB97M-V_bond_orders": [0.75, 0.75]}, {"donor": "H₂O", "B3LYP-D4_lengths_Å": [2.368, 2.371], "ωB97M-V_bond_orders": [0.2, 0.2]}], "ωB97M-V_charges_e": {"W": 2.06, "O, on average": -0.73, "OH, on average": -0.44, "H₂O, on average": 0.14}, "most_positive_proton": {"on": "O", "ωB97M-V_charge_e": 0.435, "B3LYP-D4_bond_length_Å": 0.972}, "ωB97M-V_levels_eV": {"highest filled": -10.735, "lowest empty": 0.649}, "ωB97M-V_dipole_D": 15.81, "ωB97M-V_SMD_solvation_energy_kJ_per_mol": -199.1, "CCSD_T1_diagnostic": 0.0209, "B3LYP-D4_zero_point_energy_kJ_per_mol": 213.3, "symmetry_number": 2, "searched": {"relaxations by the learned potential": 264, "constitutions ranked by DFT": 16, "forms that DFT began to relax": 6}, "other_forms": [{"form": "[WO₂(OH)₂(H₂O)]", "spin": "singlet", "shape": "trigonal bipyramidal", "donors": {"O": 2, "OH": 2, "H₂O": 1}}, {"form": "[WO₂(OH)₂]", "spin": "singlet", "shape": "tetrahedral", "donors": {"O": 2, "OH": 2}}], "its_clusters_with_outer_waters": [{"hydrogen_bonds_given_to_the_outer_waters": 6, "hydrogen_bonds_taken_from_them": 5, "ωB97M-V_charge_on_them_e": 0.2, "B3LYP-D4_bonds_to_the_centre_Å": {"O": [1.749, 1.761], "OH": [1.928, 1.93], "H₂O": [2.247, 2.318]}, "ωB97M-V_chemical_potential_less_that_with_no_outer_waters_kJ_per_mol": -12.8}, {"hydrogen_bonds_given_to_the_outer_waters": 4, "hydrogen_bonds_taken_from_them": 5, "ωB97M-V_charge_on_them_e": 0.04, "B3LYP-D4_bonds_to_the_centre_Å": {"O": [1.741, 1.744], "OH": [1.932, 1.949], "H₂O": [2.291, 2.396]}, "ωB97M-V_chemical_potential_less_that_with_no_outer_waters_kJ_per_mol": 10.9}, {"hydrogen_bonds_given_to_the_outer_waters": 6, "hydrogen_bonds_taken_from_them": 6, "ωB97M-V_charge_on_them_e": 0.17, "B3LYP-D4_bonds_to_the_centre_Å": {"O": [1.741, 1.758], "OH": [1.93, 1.941], "H₂O": [2.297, 2.316]}, "ωB97M-V_chemical_potential_less_that_with_no_outer_waters_kJ_per_mol": -12.2}]}, {"species": "C₇H₆O₃", "spin": "singlet", "the_ligands'_movable_protons_are_on": {"phenolic O": 1, "carboxyl O": 1}, "most_positive_proton": {"on": "O", "ωB97M-V_charge_e": 0.435, "B3LYP-D4_bond_length_Å": 0.976}, "ωB97M-V_most_negative_donor's_charge_e": -0.59, "ωB97M-V_levels_eV": {"highest filled": -8.823, "lowest empty": 0.393}, "ωB97M-V_dipole_D": 3.48, "ωB97M-V_SMD_solvation_energy_kJ_per_mol": -26.5, "CCSD_T1_diagnostic": 0.0147, "B3LYP-D4_zero_point_energy_kJ_per_mol": 313.2, "symmetry_number": 1, "searched": {"relaxations by the learned potential": 176, "constitutions ranked by DFT": 2, "forms that DFT began to relax": 3}, "its_clusters_with_outer_waters": [{"hydrogen_bonds_given_to_the_outer_waters": 1, "hydrogen_bonds_taken_from_them": 3, "ωB97M-V_charge_on_them_e": -0.01, "ωB97M-V_chemical_potential_less_that_with_no_outer_waters_kJ_per_mol": 15.4}, {"hydrogen_bonds_given_to_the_outer_waters": 1, "hydrogen_bonds_taken_from_them": 3, "ωB97M-V_charge_on_them_e": 0.0, "ωB97M-V_chemical_potential_less_that_with_no_outer_waters_kJ_per_mol": 11.0}, {"hydrogen_bonds_given_to_the_outer_waters": 1, "hydrogen_bonds_taken_from_them": 4, "ωB97M-V_charge_on_them_e": -0.02, "ωB97M-V_chemical_potential_less_that_with_no_outer_waters_kJ_per_mol": 16.0}]}, {"species": "[WO(C₇H₄O₃)(OH)₂(H₂O)]", "spin": "singlet", "coordination_number": 6, "shape": "distorted octahedral", "opposite_each_other": ["H₂O and O", "OH and carboxyl O of C₇H₄O₃", "OH and phenolic O of C₇H₄O₃"], "bonds_to_the_centre": [{"donor": "phenolic O of C₇H₄O₃", "B3LYP-D4_lengths_Å": [1.935], "ωB97M-V_bond_orders": [0.73]}, {"donor": "carboxyl O of C₇H₄O₃", "B3LYP-D4_lengths_Å": [2.009], "ωB97M-V_bond_orders": [0.57]}, {"donor": "O", "B3LYP-D4_lengths_Å": [1.713], "ωB97M-V_bond_orders": [1.82]}, {"donor": "OH", "B3LYP-D4_lengths_Å": [1.897, 1.898], "ωB97M-V_bond_orders": [0.9, 0.9]}, {"donor": "H₂O", "B3LYP-D4_lengths_Å": [2.373], "ωB97M-V_bond_orders": [0.19]}], "ωB97M-V_charges_e": {"W": 2.13, "C₇H₄O₃": -1.01, "H₂O": 0.14, "OH, on average": -0.33, "O": -0.59}, "most_positive_proton": {"on": "O", "ωB97M-V_charge_e": 0.439, "B3LYP-D4_bond_length_Å": 0.972}, "ωB97M-V_levels_eV": {"highest filled": -8.89, "lowest empty": -0.205}, "ωB97M-V_dipole_D": 13.85, "ωB97M-V_SMD_solvation_energy_kJ_per_mol": -150.5, "CCSD_T1_diagnostic": 0.0192, "B3LYP-D4_zero_point_energy_kJ_per_mol": 399.5, "symmetry_number": 0.5, "searched": {"relaxations by the learned potential": 220, "constitutions ranked by DFT": 32, "forms that DFT began to relax": 9}, "other_forms": [{"form": "[WO₂(C₇H₅O₃)(OH)(H₂O)]", "spin": "singlet", "shape": "octahedral", "donors": {"phenolic O of C₇H₅O₃": 1, "carboxyl O of C₇H₅O₃": 1, "H₂O": 1, "O": 2, "OH": 1}, "the_ligands'_movable_protons_are_on": {"carboxyl O": 1}}, {"form": "[WO₂(C₇H₅O₃)(OH)]", "spin": "singlet", "shape": "square pyramidal", "donors": {"phenolic O of C₇H₅O₃": 1, "carboxyl O of C₇H₅O₃": 1, "O": 2, "OH": 1}, "the_ligands'_movable_protons_are_on": {"carboxyl O": 1}}], "B3LYP-D4_harmonic_wavenumbers_cm⁻¹": "43 54 102 113 146 163 175 201 210 231 240 245 270 272 292 311 320 339 370 411 432 436 464 541 596 600 620 634 666 685 715 729 742 782 819 871 906 908 976 999 1031 1053 1117 1150 1158 1254 1261 1336 1372 1486 1498 1595 1620 1648 1663 3189 3201 3209 3215 3740 3766 3776 3816", "B3LYP-D4_atoms_Å": "W 0.000 0.000 0.000; O 1.434 1.277 -0.243; C 2.173 1.746 -1.263; C 3.331 2.478 -0.960; C 4.117 2.990 -1.989; C 3.760 2.783 -3.331; C 2.609 2.063 -3.629; C 1.799 1.532 -2.609; C 0.570 0.787 -2.970; O -0.124 0.238 -1.991; O 0.182 0.676 -4.132; H 3.596 2.631 0.088; H 5.019 3.556 -1.744; H 4.381 3.185 -4.134; H 2.315 1.896 -4.667; O 1.736 -1.464 -0.687; O 0.652 -0.431 1.730; O -1.276 1.026 0.504; O -1.005 -1.582 -0.296; H 2.644 -1.135 -0.585; H 1.730 -2.350 -0.288; H 1.476 -0.930 1.855; H -0.720 -2.296 -0.889", "forms_compared_with_outer_waters": {"about": "Each is from its own search, and as DFT left it. Their free energies are by ωB97M-V and the learned potential's vibrations, and are unsure by about 10 kJ/mol. ", "forms": [{"form": "[WO(C₇H₄O₃)(OH)₂(H₂O)]", "spin": "singlet", "shape": "octahedral", "donors": {"phenolic O of C₇H₄O₃": 1, "carboxyl O of C₇H₄O₃": 1, "H₂O": 1, "OH": 2, "O": 1}, "free_energy_kJ_per_mol": 0}, {"form": "[WO₂(C₇H₅O₃)(OH)(H₂O)]", "spin": "singlet", "shape": "octahedral", "donors": {"phenolic O of C₇H₅O₃": 1, "carboxyl O of C₇H₅O₃": 1, "H₂O": 1, "O": 2, "OH": 1}, "the_ligands'_movable_protons_are_on": {"carboxyl O": 1}, "free_energy_kJ_per_mol": 14}]}, "its_clusters_with_outer_waters": [{"hydrogen_bonds_given_to_the_outer_waters": 4, "hydrogen_bonds_taken_from_them": 5, "ωB97M-V_charge_on_them_e": 0.19, "B3LYP-D4_bonds_to_the_centre_Å": {"phenolic O of C₇H₄O₃": [1.989], "carboxyl O of C₇H₄O₃": [2.05], "O": [1.73], "OH": [1.843, 1.876], "H₂O": [2.258]}, "ωB97M-V_chemical_potential_less_that_with_no_outer_waters_kJ_per_mol": -17.6}], "the_first_cluster's_B3LYP-D4_atoms_Å": "W 0.000 0.000 0.000; O 1.097 1.660 0.021; C 1.813 2.313 -0.905; C 2.777 3.238 -0.468; C 3.572 3.910 -1.394; C 3.419 3.676 -2.769; C 2.459 2.770 -3.204; C 1.641 2.079 -2.290; C 0.614 1.144 -2.795; O -0.219 0.610 -1.945; O 0.519 0.881 -4.007; H 2.894 3.405 0.604; H 4.322 4.621 -1.039; H 4.045 4.203 -3.492; H 2.321 2.583 -4.269; O 1.927 -0.724 -0.928; O 0.784 -0.544 1.616; O -1.454 0.688 0.638; O -0.640 -1.629 -0.577; H 2.809 -0.345 -0.698; H 2.086 -1.662 -1.213; H 1.766 -0.795 1.704; H -0.366 -2.266 -1.358; O 4.347 0.304 -0.198; H 5.168 -0.019 -0.602; H 4.364 1.269 -0.306; O 0.024 -3.165 -2.452; H -0.091 -2.637 -3.284; H 0.994 -3.256 -2.307; O 0.701 0.967 3.978; H 0.671 1.847 3.537; H 0.583 0.352 3.223; O 3.288 0.138 4.408; H 3.881 0.901 4.479; H 2.378 0.523 4.317; O -0.470 -1.623 -4.632; H -0.167 -0.708 -4.419; H 0.020 -1.868 -5.432; O 2.672 -3.163 -1.733; H 3.082 -3.397 -0.865; H 3.372 -2.746 -2.294; O 3.559 -3.608 0.829; H 4.467 -3.920 0.963; H 3.513 -2.746 1.304; O 2.859 -0.294 -5.091; H 3.396 0.396 -5.507; H 2.075 0.178 -4.739; O 3.297 -1.075 1.971; H 3.778 -0.505 1.331; H 3.421 -0.664 2.866; O 0.551 3.217 2.345; H 0.736 2.702 1.532; H 1.282 3.851 2.401; O -3.988 -0.530 0.135; H -4.655 0.097 0.453; H -3.134 -0.092 0.323; O 4.396 -1.718 -3.294; H 3.835 -1.184 -3.908; H 4.776 -1.069 -2.682"}], "run_times": ["a search by a learned potential (OrbMol-v2, with a cheap continuum), with single points by B3LYP-D4 in C-PCM water in PySCF, 3 runs (3 to 16 atoms): 18 to 310 s each on 8 vCPUs (AMD EPYC, Intel Xeon).", "relaxation of the likeliest forms by B3LYP-D4 in C-PCM water, in PySCF, 2 runs (13 to 16 atoms): 195 to 242 s each on 8 vCPUs (AMD EPYC).", "a search by a learned potential (OrbMol-v2, with a cheap continuum), with single points and forces by B3LYP-D4 in C-PCM water in PySCF (16 atoms): 152 s on 8 vCPUs (AMD EPYC).", "relaxation of the likeliest forms by B3LYP-D4 in C-PCM water, in PySCF (3 atoms): 17 s on 4 vCPUs (AMD EPYC).", "vibrations by B3LYP-D4 in C-PCM water, in PySCF, 3 runs (3 to 10 atoms): 5 to 236 s each on 4 vCPUs (AMD EPYC).", "def2-TZVPD single points in PySCF, in four functionals in SMD water, and in ωB97M-V also in C-PCM and a vacuum, 7 runs (3 to 20 atoms): 11 to 1,170 s each on 4 vCPUs (AMD EPYC).", "vibrations by B3LYP-D4 in C-PCM water, in PySCF, 5 runs (13 to 23 atoms): 162 to 1,196 s each on 16 vCPUs (AMD EPYC, Intel Xeon).", "a search for forms with more bound waters by a learned potential (OrbMol-v2, with a cheap continuum), with single points by B3LYP-D4 in C-PCM water in PySCF, 2 runs (16 to 26 atoms): 46 to 166 s each on 8 vCPUs (AMD EPYC).", "a search of outer waters by a learned potential (OrbMol-v2, with a cheap continuum), 8 runs (49 to 59 atoms): 559 to 1,587 s each on 32 vCPUs (AMD EPYC, Intel Xeon).", "relaxation with outer waters by B3LYP-D4 in C-PCM water, in PySCF, 9 runs (49 to 52 atoms): 455 to 1,216 s each on 16 vCPUs (AMD EPYC).", "a search of outer waters by a learned potential (OrbMol-v2, with a cheap continuum), with a closed-shell stand-in for the centre, 5 runs (49 to 59 atoms): 1,428 to 2,684 s each on 32 vCPUs (AMD EPYC).", "vibrations with outer waters by B3LYP-D4 in C-PCM water, in PySCF, 15 runs (49 to 59 atoms): 1,237 to 2,746 s each on 32 vCPUs (AMD EPYC, Intel Xeon).", "def2-TZVPD single points in PySCF, in three functionals in SMD water, 6 runs (49 to 52 atoms): 853 to 1,363 s each on 16 vCPUs (AMD EPYC, Intel Xeon).", "a search by a learned potential (OrbMol-v2, with a cheap continuum), with single points and forces by B3LYP-D4 in C-PCM water in PySCF (29 atoms): 1,238 s on 16 vCPUs (AMD EPYC).", "relaxation of the likeliest forms by B3LYP-D4 in C-PCM water, in PySCF (26 atoms): 884 s on 16 vCPUs (AMD EPYC).", "def2-TZVPD single points in PySCF, in four functionals in SMD water, and in ωB97M-V also in C-PCM and a vacuum, 3 runs (23 to 26 atoms): 785 to 994 s each on 8 vCPUs (AMD EPYC, Intel Xeon).", "relaxation with outer waters by B3LYP-D4 in C-PCM water, in PySCF, 4 runs (59 atoms): 1,020 to 2,401 s each on 32 vCPUs (AMD EPYC, Intel Xeon).", "def2-TZVPD single points in PySCF, in three functionals in SMD water, 2 runs (59 atoms): 1,480 to 1,776 s each on 32 vCPUs (Intel Xeon)."]}